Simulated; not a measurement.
{"material": "amorphous SiO₂/largely crystalline HfO₂ with an oxide layer of 75% Sr and 25% Mo", "family": "dipole layers between amorphous silica and largely crystalline hafnia", "design": {"dopant": "Sr", "codopant": "Mo", "share": 25}, "added_cations_1e14_per_cm2": {"Mo": 1.81, "Sr": 5.44}, "method": "Learned potentials made this structure. NEP89 quenched the two films, and PET-MAD relaxed them, and then, with every mass set to 25 u, melted the middle of the stack at 5000 K, held it at 3200 K for 4.5 ps, cooled it to 1400 K in 9 ps and then to 100 K, and relaxed it. r²SCAN at 500 eV (PAW, Γ point, dipole correction) then relaxed it for up to 12 steps, towards 0.12 eV/Å. Atoms tagged 0 stayed where the potentials put them, and those tagged 2 moved as one body. The undoped stacks' and crystalline oxides' values were calculated beforehand in the DFT code, with the same PAW files. A threshold shift is the vacuum step of a blank, which is the same stack with a layer of HfO₂, less this stack's.", "check_against_measurements": "This method missed its check: for six elements, differences between mean shifts were 0.32 V off, where 0.25 was allowed and predicting no change gives 0.44. That supports a large change's direction, and not its size. The other quantities are unchecked. No measured shift was compared for Mo. Measured with Sr alone, in other stacks: the most negative of five caps of unknown dose (Kirsch et al., Applied Physics Letters, 2008), whose shifts were 0.25 to 0.6 V in size (Sivasubramani et al., VLSI Symposium 2007).", "limits": "There is no silicon channel, gate metal or fixed charge, and the layer was put at the interface by hand. The potentials have no explicit long-range electrostatics. PET-MAD's energies favour large dipoles more than r²SCAN's do, so it probably exaggerates differences between layers. The slab's free faces can set its gap. The melt's height is fixed by an assumed volume for each oxide, which the added thickness mostly repeats.", "note": "This is one small glass. Its step scatters from glass to glass by 0.6 to 1.2 V, depending on the layer, so only the mean of many is a prediction. A state's shares are as the DFT code divides it among the atoms, and another division would give other shares.", "zero_of_the_shifts": "The blank only adds HfO₂ to HfO₂, which should shift nothing, yet its vacuum step lies 0.26 ± 0.05 V from that of the stack with no layer, for an unknown cause. So the zero of these shifts is unsure by about that much, and those from the blank were mostly more negative than the measured ones.", "threshold_shift_of_all_cells_V": {"mean": -0.851, "standard_error": 0.081, "cells": 127, "mean_from_the_stack_with_no_layer": -0.588}, "r2SCAN": {"vacuum_step_hafnia_less_silica_eV": -0.939, "slab_gap_eV": 2.652, "highest_filled_state_shares": {"O": 0.95, "Si": 0.0, "Hf": 0.05, "Sr": 0.0, "Mo": 0.0}, "lowest_empty_state_shares": {"O": 0.41, "Si": 0.01, "Hf": 0.02, "Sr": 0.02, "Mo": 0.55}, "threshold_shift_V": -0.687, "largest_force_left_eV_per_angstrom": 0.136, "dopants": {"Mo": {"effective_coordination_number": 3.91, "oxygen_bond_angstrom": 1.782, "share_of_its_oxygens_on_Si": 0.22, "share_of_its_oxygens_on_Hf": 0.44}, "Sr": {"effective_coordination_number": 5.03, "oxygen_bond_angstrom": 2.495, "share_of_its_oxygens_on_Si": 0.65, "share_of_its_oxygens_on_Hf": 0.3}}, "Si_O_Si_bridges": 42, "oxygens_on_one_Si": 12, "O_O_bonds": 0}, "structure_from_the_learned_potentials": {"cell_angstrom": [10.5, 10.5, 30.0], "elements": "O Si O O O O O O O O O O O Si Si Si O O Si Si O O O O Si Si O Si Si O Si O Si O O O O Si O Si Si O O O Si O O O O O Si O O O O O O O Si O Si O Si O O Si Si Si Si O O O O Hf O O O Hf O O O Hf O O Hf O O Hf Hf O O Hf O O O O Hf O O O O Hf Hf O Hf O Hf Hf O Hf O O O Hf O O Hf O O Hf O O O Hf Hf O Hf O O O O Hf Hf O O Hf O O O O O Hf O O Sr Sr O Sr O Sr O O O O Sr O O O O Mo Sr O O Mo", "tags": "10011000111011110011001000001110011011000111110101101001111000011100110012112122211122112221111112212122222121121222112122112111221221122111222111111111111111111111", "positions_angstrom": [[6.718, 10.069, 12.787], [8.002, 7.991, 6.31], [7.133, 3.147, 7.681], [7.856, 6.657, 9.804], [3.001, 8.094, 10.01], [8.863, 3.274, 5.773], [6.727, 7.056, 5.923], [1.797, 2.548, 8.76], [6.583, 7.289, 12.221], [2.854, 5.728, 11.257], [3.659, 3.104, 16.911], [3.029, 1.208, 6.846], [9.707, 7.994, 13.923], [5.911, 8.724, 12.217], [9.674, 2.244, 12.094], [1.818, 8.065, 16.219], [7.755, 9.486, 5.648], [6.931, 1.698, 5.424], [1.479, 5.6, 12.187], [0.717, 8.256, 13.452], [6.109, 5.636, 8.056], [7.339, 0.576, 7.784], [0.088, 2.674, 10.807], [2.779, 5.827, 8.661], [5.842, 5.8, 6.469], [6.678, 1.872, 8.551], [9.803, 2.257, 8.229], [6.895, 0.259, 6.226], [3.854, 9.512, 10.0], [1.844, 6.418, 16.104], [1.268, 3.193, 14.138], [10.271, 7.116, 8.441], [10.006, 3.238, 6.91], [0.712, 9.217, 12.107], [3.192, 8.68, 16.837], [5.298, 10.439, 6.228], [6.828, 4.567, 10.515], [6.861, 3.101, 11.26], [10.113, 4.796, 7.356], [2.876, 5.554, 7.062], [8.895, 7.682, 9.099], [7.001, 1.964, 10.11], [8.255, 3.051, 12.097], [9.313, 8.772, 10.288], [5.843, 10.1, 14.198], [9.476, 0.62, 11.93], [8.03, 8.326, 7.894], [9.519, 5.632, 16.064], [1.516, 6.285, 6.477], [4.837, 0.795, 14.436], [10.226, 9.951, 11.014], [4.183, 9.732, 8.393], [3.943, 4.925, 14.748], [0.881, 2.665, 6.261], [4.234, 6.1, 6.338], [1.61, 6.917, 13.167], [1.524, 8.883, 14.801], [3.168, 0.223, 10.704], [3.385, 6.549, 9.956], [3.01, 3.944, 6.868], [10.464, 6.344, 7.017], [6.355, 4.455, 5.654], [4.367, 0.51, 7.431], [10.308, 2.748, 13.51], [0.381, 0.318, 9.773], [6.46, 5.842, 9.598], [2.219, 2.569, 7.18], [7.271, 3.165, 6.068], [0.415, 1.916, 9.401], [5.011, 6.349, 10.167], [9.401, 7.14, 6.011], [5.075, 1.674, 8.334], [7.019, 4.585, 17.286], [9.116, 10.081, 24.148], [3.722, 7.25, 20.878], [5.53, 9.584, 18.723], [5.615, 8.617, 22.755], [9.124, 5.636, 20.413], [2.116, 0.84, 22.568], [2.116, 3.366, 22.757], [7.366, 0.874, 24.524], [7.209, 8.458, 19.166], [0.449, 4.625, 20.703], [9.498, 6.898, 18.853], [7.365, 7.499, 23.045], [3.864, 6.125, 24.516], [4.045, 5.758, 17.254], [0.376, 5.862, 17.624], [2.116, 10.082, 24.15], [3.867, 8.933, 24.576], [9.114, 0.835, 22.565], [5.656, 0.72, 20.384], [7.268, 9.926, 20.543], [8.988, 9.461, 18.742], [7.352, 1.875, 20.94], [7.448, 7.247, 20.82], [3.758, 3.017, 19.071], [3.866, 0.875, 24.52], [2.116, 8.615, 22.757], [5.302, 1.906, 18.811], [5.616, 6.091, 22.563], [2.109, 5.818, 20.475], [3.866, 2.25, 23.049], [9.116, 3.36, 22.76], [5.616, 4.834, 24.145], [7.363, 3.685, 24.575], [3.864, 7.501, 23.046], [0.35, 3.042, 19.236], [7.365, 8.933, 24.571], [3.825, 8.526, 19.23], [3.775, 2.023, 20.903], [0.367, 3.682, 24.575], [6.657, 9.614, 15.483], [5.617, 10.084, 24.148], [9.117, 8.612, 22.757], [0.363, 6.123, 24.525], [8.976, 0.638, 20.385], [2.053, 9.585, 19.021], [9.119, 6.084, 22.564], [2.067, 0.529, 20.508], [2.11, 6.089, 22.566], [3.866, 3.684, 24.574], [2.089, 1.845, 18.886], [0.29, 8.534, 19.316], [0.365, 7.495, 23.05], [1.838, 7.001, 18.886], [5.722, 5.814, 20.489], [0.232, 10.002, 20.703], [0.366, 8.932, 24.576], [7.365, 6.126, 24.516], [5.532, 7.113, 18.997], [2.115, 4.833, 24.148], [7.364, 2.247, 23.05], [0.404, 7.236, 20.955], [3.962, 4.731, 20.16], [0.366, 2.247, 23.049], [5.616, 3.367, 22.754], [2.162, 1.884, 14.271], [0.44, 8.202, 17.105], [0.416, 1.988, 20.964], [5.618, 0.841, 22.568], [9.116, 4.832, 24.148], [0.364, 0.872, 24.52], [7.336, 4.75, 20.318], [3.705, 1.638, 12.42], [5.2, 7.67, 15.95], [4.925, 8.737, 13.618], [4.999, 5.442, 12.641], [5.575, 3.12, 12.176], [3.183, 0.787, 16.124], [9.509, 1.679, 18.794], [0.082, 5.579, 11.496], [9.645, 4.506, 18.56], [1.317, 3.977, 15.594], [8.65, 6.208, 12.595], [1.901, 4.226, 13.012], [6.918, 5.875, 14.8], [7.464, 7.452, 17.104], [5.251, 9.106, 10.796], [3.112, 4.704, 16.246], [8.974, 9.247, 15.948], [1.795, 4.471, 18.362], [3.907, 9.985, 20.638], [7.755, 5.793, 16.363]]}, "structure_after_r2SCAN": {"cell_angstrom": [10.5, 10.5, 30.0], "elements": "O Si O O O O O O O O O O O Si Si Si O O Si Si O O O O Si Si O Si Si O Si O Si O O O O Si O Si Si O O O Si O O O O O Si O O O O O O O Si O Si O Si O O Si Si Si Si O O O O Hf O O O Hf O O O Hf O O Hf O O Hf Hf O O Hf O O O O Hf O O O O Hf Hf O Hf O Hf Hf O Hf O O O Hf O O Hf O O Hf O O O Hf Hf O Hf O O O O Hf Hf O O Hf O O O O O Hf O O Sr Sr O Sr O Sr O O O O Sr O O O O Mo Sr O O Mo", "tags": "10011000111011110011001000001110011011000111110101101001111000011100110012112122211122112221111112212122222121121222112122112111221221122111222111111111111111111111", "positions_angstrom": [[6.793, 9.881, 12.834], [8.002, 7.991, 6.31], [7.133, 3.147, 7.681], [7.852, 6.653, 9.783], [3.068, 8.084, 10.048], [8.863, 3.274, 5.773], [6.727, 7.056, 5.923], [1.797, 2.548, 8.76], [6.601, 7.175, 12.157], [2.775, 5.699, 11.226], [3.295, 3.349, 16.69], [3.029, 1.208, 6.846], [9.561, 8.055, 13.701], [5.971, 8.623, 12.098], [9.607, 2.203, 12.043], [1.4, 8.214, 16.062], [7.755, 9.486, 5.648], [6.931, 1.698, 5.424], [1.368, 5.562, 12.107], [0.594, 8.275, 13.288], [6.109, 5.636, 8.056], [7.339, 0.576, 7.784], [0.077, 2.647, 10.802], [2.779, 5.827, 8.661], [5.842, 5.8, 6.469], [6.678, 1.872, 8.551], [9.803, 2.257, 8.229], [6.895, 0.259, 6.226], [3.939, 9.488, 9.999], [1.379, 6.562, 15.908], [1.147, 3.182, 14.114], [10.271, 7.116, 8.441], [10.006, 3.238, 6.91], [0.71, 9.244, 11.97], [2.786, 8.736, 16.748], [5.298, 10.439, 6.228], [6.846, 4.533, 10.469], [6.816, 3.089, 11.23], [10.113, 4.796, 7.356], [2.876, 5.554, 7.062], [8.895, 7.682, 9.099], [7.01, 1.939, 10.105], [8.2, 3.031, 12.095], [9.266, 8.802, 10.235], [5.599, 10.059, 13.979], [9.386, 0.598, 11.829], [8.03, 8.326, 7.894], [9.047, 5.74, 15.678], [1.516, 6.285, 6.477], [4.71, 0.853, 14.009], [10.188, 9.961, 10.929], [4.183, 9.732, 8.393], [3.642, 5.387, 14.675], [0.881, 2.665, 6.261], [4.234, 6.1, 6.338], [1.446, 6.897, 13.056], [1.374, 8.94, 14.592], [3.26, 0.19, 10.722], [3.38, 6.528, 9.964], [3.01, 3.944, 6.868], [10.464, 6.344, 7.017], [6.355, 4.455, 5.654], [4.367, 0.51, 7.431], [10.24, 2.613, 13.481], [0.391, 0.322, 9.72], [6.464, 5.833, 9.6], [2.219, 2.569, 7.18], [7.271, 3.165, 6.068], [0.41, 1.918, 9.383], [4.992, 6.277, 10.18], [9.401, 7.14, 6.011], [5.075, 1.674, 8.334], [6.505, 4.534, 17.045], [8.484, 10.118, 23.832], [3.086, 7.28, 20.564], [4.946, 9.691, 18.422], [4.983, 8.654, 22.439], [8.544, 5.731, 20.111], [1.483, 0.877, 22.252], [1.484, 3.403, 22.44], [6.734, 0.912, 24.208], [6.608, 8.546, 18.877], [-0.202, 4.676, 20.362], [8.965, 6.906, 18.474], [6.732, 7.536, 22.729], [3.232, 6.162, 24.2], [3.453, 5.963, 17.24], [-0.13, 5.874, 17.302], [1.484, 10.12, 23.834], [3.235, 8.97, 24.26], [8.482, 0.872, 22.249], [5.035, 0.769, 20.067], [6.652, 9.971, 20.274], [8.383, 9.499, 18.448], [6.713, 1.928, 20.606], [6.879, 7.302, 20.511], [3.09, 3.093, 18.812], [3.234, 0.912, 24.204], [1.484, 8.653, 22.441], [4.565, 1.87, 18.428], [4.984, 6.129, 22.247], [1.516, 5.845, 20.158], [3.233, 2.287, 22.733], [8.483, 3.398, 22.444], [4.984, 4.871, 23.829], [6.73, 3.722, 24.259], [3.232, 7.538, 22.73], [-0.271, 3.063, 18.909], [6.732, 8.97, 24.255], [3.254, 8.586, 18.945], [3.162, 2.076, 20.6], [-0.265, 3.719, 24.259], [6.071, 9.65, 15.459], [4.984, 10.121, 23.832], [8.485, 8.649, 22.441], [-0.269, 6.16, 24.209], [8.361, 0.683, 20.076], [1.46, 9.602, 18.798], [8.487, 6.122, 22.248], [1.45, 0.566, 20.207], [1.478, 6.126, 22.25], [3.234, 3.721, 24.258], [1.462, 1.889, 18.59], [-0.313, 8.586, 19.007], [-0.267, 7.532, 22.734], [1.198, 7.036, 18.594], [5.15, 5.861, 20.188], [-0.393, 10.05, 20.404], [-0.266, 8.969, 24.26], [6.733, 6.163, 24.2], [4.973, 7.215, 18.746], [1.483, 4.87, 23.832], [6.732, 2.285, 22.734], [-0.259, 7.273, 20.641], [3.401, 4.771, 19.919], [-0.266, 2.284, 22.733], [4.983, 3.404, 22.438], [2.157, 1.996, 14.378], [-0.035, 8.435, 16.805], [-0.23, 2.034, 20.648], [4.986, 0.878, 22.252], [8.484, 4.869, 23.832], [-0.269, 0.91, 24.204], [6.767, 4.819, 19.976], [3.434, 1.83, 12.268], [4.679, 7.619, 15.682], [4.783, 8.692, 13.322], [4.929, 5.405, 12.622], [5.496, 3.118, 12.094], [3.619, 0.929, 16.132], [8.87, 1.724, 18.479], [-0.036, 5.501, 11.426], [9.108, 4.517, 18.097], [0.959, 4.13, 15.45], [8.618, 6.044, 12.743], [1.777, 4.174, 12.932], [6.488, 5.828, 14.614], [6.907, 7.42, 16.854], [5.403, 9.074, 10.658], [2.705, 4.938, 16.077], [8.489, 9.272, 15.591], [1.298, 4.513, 18.192], [3.316, 10.041, 20.358], [7.29, 5.764, 16.189]]}, "run_times": ["melt and quench of 2 cells with the learned potential PET-MAD, 64 runs (164 atoms): 2,013 to 4,847 s each on 4 vCPUs (AMD EPYC, Intel Xeon).", "r²SCAN relaxation, 128 runs (164 atoms): 104 to 1,006 s each on 16 vCPUs (AMD EPYC, Intel Xeon).", "HSE06 single point, 4 runs (164 atoms): 482 to 941 s each on 16 vCPUs (AMD EPYC, Intel Xeon)."]}